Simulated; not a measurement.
{"formula": "RuRhGa2", "space_group": "Fm-3m", "property": "Mössbauer parameters", "of": {"nucleus": "99Ru"}, "method": {"name": "r²SCAN", "program": "dft", "known_error": "In our tests its isomer shifts missed 11 measured ones by 0.06 mm/s on average, of a range of 1.9."}, "notes": ["The parameters are for atoms at rest. Velocities are for the γ ray of 89.4 keV.", "The isomer shift is against Ru metal, from the density at the nucleus by a straight line that is fitted to the measured shifts of 11 sites. Four of those are complex ions, which we calculated in salts of our own choice."], "structure": {"cell": {"a": 5.991}, "sites": [["Ru", "4a", 0, 0, 0], ["Rh", "4b", 0.5, 0.5, 0.5], ["Ga", "8c", 0.25, 0.25, 0.25]], "relaxed_in": "r²SCAN", "starting_structure": "a calculated one from the Open Quantum Materials Database"}, "values": {"sites": {"Ru": {"isomer_shift_mm_per_s": -0.64, "quadrupole_coupling_mm_per_s": 0}}}, "ground_state": {"method": "r²SCAN", "program": "dft", "energy_above_hull_meV_per_atom": 0, "magnetic_order": "none"}, "notes_on_the_results": {"notes": ["By Löwdin's projections, Ru's d orbitals hold 7.59 electrons. These counts move charge from anions to cations, so they compare only between sites with like neighbours, and to about 0.03 electron."]}, "run_times": {"this_property": ["r²SCAN single point with electric field gradients, 2 runs (4 atoms): 12 s (19×19×19 k-mesh) and 28 s (26×26×26 k-mesh) on 4 vCPUs (AMD EPYC).", "r²SCAN single point (4 atoms, 16×16×16 k-mesh): 10 s on 4 vCPUs (AMD EPYC).", "Together these used 3.3 vCPU-minutes."]}}